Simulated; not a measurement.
{"formula": "Ti5VC6", "space_group": "C2/m", "property": "plasma frequency and Fermi velocity", "method": {"name": "r²SCAN", "program": "The DFT code and BoltzTraP2 26.3.1", "known_error": "In our tests on 28 metals, its plasma frequencies missed the measured ones by 13% in the median and were mostly too high, most of all in the magnets Fe and FeSn, at 1.7 and 2.6 times the measured."}, "notes": ["BoltzTraP2 interpolated the bands from 553 irreducible k-points. The sums over the Fermi surface are at 300 K, without spin–orbit coupling. The plasma frequency is Drude's, unscreened. All electrons are taken to have one mean free path λ, which isn't calculated. Correlations that make electrons heavier are left out."], "values": {"plasma_frequency_eV": 4.23, "rms_fermi_velocity_1e5_m_per_s": 5.52, "resistivity_times_mean_free_path_1e-16_ohm_m2": 15.4, "lowest_plasma_frequency_eV": 4.11, "highest_plasma_frequency_eV": 4.32, "resistivity_times_mean_free_path_along_best_axis_1e-16_ohm_m2": 14.7, "resistivity_times_mean_free_path_along_worst_axis_1e-16_ohm_m2": 16.3}, "structure": {"cell": {"a": 5.259, "b": 9.108, "c": 5.26, "beta": 109.47}, "sites": [["Ti", "2a", 0, 0, 0], ["Ti", "4g", 0, 0.333, 0], ["Ti", "4h", 0, 0.1665, 0.5], ["V", "2d", 0, 0.5, 0.5], ["C", "4i", 0.2537, 0, 0.7474], ["C", "8j", 0.2466, 0.3356, 0.7465]], "relaxed_in": "r²SCAN", "starting_structure": "a calculated one from the Alexandria database"}, "ground_state": {"method": "r²SCAN", "program": "dft", "energy_above_hull_meV_per_atom": 6, "magnetic_order": "none"}, "notes_on_the_results": {"notes": ["The plasma frequency is 4.32 eV at 8° from the normal to the bc plane, 4.28 at 8° from c and 4.11 along b, with a root mean square of 4.23.", "The resistivity times λ is 14.7 × 10⁻¹⁶ Ω m² at 10° from a, 15.2 at 10° from the normal to the ab plane and 16.3 along b, with a harmonic mean of 15.4."]}, "run_times": {"this_property": ["r²SCAN single point with band energies, 3 runs (12 atoms, 448 k-points): from 9 s (bands at 183 k-points) to 11 s (bands at 320 k-points) on 16 vCPUs (AMD EPYC), summing to 30 s.", "BoltzTraP2, band interpolation and Boltzmann transport, 2 runs (12 atoms, 6 bands): 6 s (183 irreducible k-points) and 6 s (553 irreducible k-points) on 4 vCPUs (Intel Xeon).", "Together these used 8.8 vCPU-minutes."]}}